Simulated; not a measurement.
{"formula": "Mo6SbS8", "space_group": "R-3", "property": "dilute substitutional solute", "of": {"solute": "Mn"}, "method": {"name": "r²SCAN supercell, relaxed in a fixed cell and corrected for its strain", "program": "dft", "known_error": "In pure non-magnetic metals, plain r²SCAN missed 22 measured heats of solution by 0.13 eV on average and up to 0.5, 32 changes of volume by 0.6 Å³ and up to 3.8, with transition metals' the worst, and 18 bindings with a vacancy by 0.07 eV and up to 0.2, and all three heats at saturation were 0.3 to 0.7 eV too high; no compound was checked."}, "notes": ["One atom of Mn took the place of one of Sb or S or Mo in a supercell of 60 atoms that repeats every 11.2 Å, and the atoms were relaxed in the fixed cell. Each of four unlike sites was calculated.", "An element's sites are numbered in the order in which the structure lists them.", "The values leave out spin–orbit coupling."], "structure": {"cell": {"a": 9.249, "c": 11.221}, "sites": [["Mo", "18f", 0.0159, 0.1738, 0.4011], ["Sb", "3a", 0, 0, 0], ["S", "6c", 0, 0, 0.2374], ["S", "18f", 0.0053, 0.3804, 0.2528]], "relaxed_in": "r²SCAN", "starting_structure": "a calculated one from the Materials Project"}, "values": {"heat_of_solution_from_its_element_eV": null, "heat_of_solution_at_saturation_eV": null, "change_of_volume_Å3_per_solute_atom": null}, "ground_state": {"method": "r²SCAN", "program": "dft", "energy_above_hull_meV_per_atom": 88, "magnetic_order": "none"}, "notes_on_the_results": {"notes": ["With the Mn on Sb, a check fails. The crystal itself has a lower form, into which the defect lets it relax. With the atom put back, the supercell of 60 atoms relaxes to 3 meV per atom under the crystal, or 0.20 eV in all. There Sb has moved furthest, by 0.44 Å, and to within 0.1 Å the space group is P1. In a metal, so small a gain may come from the sampling of k-points. So the numbers below are only as calculated, and none counts as a value.", "Its heat of solution on Sb is −1.64 eV, counted from antiferromagnetic δ-Mn (space group Im-3m, lower in r²SCAN than its usual form), so dissolving it gives off heat. By these energies the host lies above a mixture of other phases, and so can't grow in equilibrium. The conditions that those would set stand in for its growth, with a chemical potential, counted from the element at 0 K, of −0.11 eV for Sb. The heat would be −0.60 eV on S2, 0.40 eV on Mo and 0.66 eV on S1. At saturation the heat on Sb is −0.86 eV, with chemical potentials, counted from the elements at 0 K, of −0.77 eV for Mn and −0.11 eV for Sb, in equilibrium with elemental Mo, solid MoS₂ from the Materials Project, solid Mo₂SbS₂ from the Materials Project and solid MnS from the Materials Project. With little or no cost even then, it may dissolve far beyond the dilute limit, or form a compound that isn't listed. The host lies 88 meV per atom above its competing phases of other formulas, and is taken as level with them for the chemical potentials, which is a convention: setting them by the host and some of those phases could move a heat by many times that much.", "With the Mn on Sb, relaxing moves the nearest atoms: 8 S by between 0.09 Å inwards and 0.06 Å outwards. The Mn ends 0.82 Å off the site, and as nearest neighbours has 5 S at 2.46 to 2.84 Å. By the cell's stress and the host's bulk modulus, each atom of Mn would shrink the crystal by 4.8 Å³, or 26% of a mean atom's volume. One Sb lies 6.5 Å away, about as far as the supercell reaches, yet its bond to one S, which is 6.4 Å from the defect, goes from 3.07 to 3.21 Å. So the distortion may be that of the defect and its copies together, and a lone one's may differ. The solute is set against the supercell relaxed without it, which lies 0.20 eV under the undistorted crystal. The Mn has a moment of 4.31 μB. A real solute's may fluctuate or be screened, which this calculation can't show, and its size and heat depend on it. The cell has a net moment of 4.58 μB, along the solute's.", "On S2 the Mn would change the volume by +7.7 Å³, ends 2.61 Å off the site, has a moment of 3.69 μB, and has 4 S at 2.36 to 2.59 Å and 2 Sb at 2.70 to 2.77 Å.", "With the Mn on Mo or S1, a check fails. The crystal itself has a lower form, into which the defect lets it relax. With the atom put back, the supercell of 60 atoms relaxes to 3 meV per atom under the crystal, or 0.20 eV in all. There Sb has moved furthest, by 0.44 Å, and to within 0.1 Å the space group is P1. In a metal, so small a gain may come from the sampling of k-points. That bears only on a much dearer site's figure.", "No site between the atoms was calculated. Each cell was relaxed again after the Mn had been pushed 0.3 Å off its place, so that no symmetry could hold it. That lowered the cell's energy by 0.30 eV for the lone Mn on Sb and 1.15 eV for the lone Mn on S1, and the results above are for those forms. A lower form may still have been missed. Zero-point motion and the entropy of vibrations are left out."]}, "run_times": {"this_property": ["Choice of a supercell: 2 s on 16 vCPUs (AMD EPYC).", "r²SCAN single point, 20 runs: from 10 s (15 atoms, 500 k-points) to 15 min (60 atoms, 5×5×5 k-mesh, spin-polarised) on 16 vCPUs (Intel Xeon), summing to 95 min.", "r²SCAN relaxation in a fixed cell, 18 runs (60 atoms, 3×3×3 k-mesh): from 37 s (5 steps) to 11 min (spin-polarised, 11 steps) on 16 vCPUs, summing to 81 min.", "Together these used 47 vCPU-hours.", "Its runs, timed or not, include those on the perfect crystal, but not any shared ones behind its elements' energies and its competing phases."]}}